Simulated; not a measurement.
{"formula": "NbO2", "space_group": "P2_1/c", "property": "orbital make-up of the electronic states", "method": {"name": "r²SCAN, with Löwdin's projections of the states", "program": "our DFT code", "known_error": "In our tests on 61 crystals, our DFT code and VASP agreed within 0.05 eV on a centre and 1 point on a share nine times in ten, but another choice of orbitals often changes a share by 10 to 60% of itself, and typically moves a centre by 0.1 eV, or by 0.3 for an early metal's d and 0.7 for a metal's p."}, "notes": ["Our DFT code projects the states on free atoms' orbitals, made orthogonal by Löwdin's method, and our own script averages over energy, so counts and shares are approximate.", "A shell's centre is the mean energy of the middle 80% of its filled states, over all its element's atoms, and its marks are the means around their 10% and 90% points. Its count includes its share of the bonds, so a formally empty shell has one too.", "What a shell has below the lowest energy that is counted, as in the 2s bands of N, O and F, is left out, so its count can be short.", "Energies are from the valence-band top, and states are counted down to −12 eV. A shell may have gaps between its marks, so its centre is a mean and needn't be a level. Weight in a distant band can pull a mark far out, and the centre too.", "The shares of the highest filled and the lowest empty state are means over any states that are degenerate with them. Those within 0.3 eV can differ, since a flatter band nearby can outweigh that state.", "The rest of the states lies in shells that aren't named, such as most elements' outer s, or in no orbital, as between the atoms. Most metals' empty p shells aren't projected on, so their neighbours' counts and shares take in part of that weight."], "caution": "The crystal's structure or ground state is in some doubt; see the notes after the results.", "structure": {"cell": {"a": 5.692, "b": 4.845, "c": 5.7, "beta": 116.53}, "sites": [["Nb", "4e", 0.2309, 0.0227, 0.2156], ["O", "4e", 0.1242, 0.7281, 0.404], ["O", "4e", 0.4045, 0.1997, 0.6083]], "relaxed_in": "r²SCAN", "starting_structure": "a calculated one from the Open Quantum Materials Database"}, "values": {"filled_shells": {"Nb 4d": {"electrons_per_atom": 2.8, "centre_eV": -4.58, "lower_mark_eV": -7.5, "upper_mark_eV": -0.3}, "O 2p": {"electrons_per_atom": 4.9, "centre_eV": -5.12, "lower_mark_eV": -7.2, "upper_mark_eV": -3.4}}, "shares_within_0.3_eV_of_the_valence_band_top_percent": {"Nb 4d": 83, "O 2p": 14, "the rest": 3}, "shares_within_0.3_eV_of_the_conduction_band_bottom_percent": {"Nb 4d": 85, "O 2p": 12, "the rest": 3}, "shares_of_the_highest_filled_state_percent": {"Nb 4d": 90, "O 2p": 7, "the rest": 2}, "shares_of_the_lowest_empty_state_percent": {"Nb 4d": 89, "O 2p": 8, "the rest": 3}}, "ground_state": {"method": "r²SCAN", "program": "our DFT code", "energy_above_hull_meV_per_atom": 0, "magnetic_order": "none"}, "notes_on_the_results": {"notes": ["The remaining notes are on the crystal's structure and ground state.", "In r²SCAN, a gap as narrow as this crystal's is often half the real one, or less."]}, "run_times": {"this_property": ["Our DFT code, r²SCAN single point with density of states (12 atoms, 6×6×6 k-mesh, 1,452-point k-mesh for the density of states): 19 s on 16 vCPUs (AMD EPYC)."]}}